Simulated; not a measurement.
{"formula": "Sr3Ga4O9", "space_group": "P-1", "property": "point defect", "of": {"defect": "Sr on Ga's site", "site": ["Ga", "2i", 0.2511, 0.7496, 0.4434]}, "method": {"name": "HSE06 supercell at one k-point, with the atoms relaxed from where r²SCAN left them after a search in PBEsol, and corrected for its size, with r²SCAN's changes of energy in a larger supercell of 256 atoms", "program": "VASP 6.6.1, with our DFT code for the band gap and the permittivities, and pydefect 0.10.1 for the correction", "known_error": "This sort of defect wasn't checked systematically, but donors' levels deeper than 0.1 eV were 0.3 eV from measured ones on average, and anion vacancies' 0.5 eV; those tests had no larger supercell and no relaxation in the hybrid."}, "notes": ["The remaining notes are on the crystal's structure and ground state.", "The gap in r²SCAN is typically 20 to 30% too narrow, by our tests."], "caution": "Some of these results are doubtful; see the notes after them.", "values": {"host_band_gap_eV": 4.69, "stable_charges": [3, 2, 1, 0, -1], "transition_levels": [{"charges": "+3/+2", "above_valence_band_eV": 0.17, "below_conduction_band_eV": 4.52}, {"charges": "+2/+1", "above_valence_band_eV": 1.05, "below_conduction_band_eV": 3.64}, {"charges": "+1/0", "above_valence_band_eV": 1.45, "below_conduction_band_eV": 3.24}, {"charges": "0/-1", "above_valence_band_eV": 1.98, "below_conduction_band_eV": 2.71}], "capture_of_a_carrier": {"charge_before": 0, "captures": "electron", "zero_phonon_line_eV": 2.71, "relaxation_energy_eV": 1.33, "mean_phonon_energy_meV": 46, "huang_rhys_factor": 28.9, "classical_barrier_to_nonradiative_capture_eV": 0.36, "emission_peak_if_radiative_eV": 1.38, "emission_width_at_300_K_eV": 0.69}}, "structure": {"cell": {"a": 6.752, "b": 8.037, "c": 9.721, "alpha": 85.1, "beta": 72.56, "gamma": 74.36}, "sites": [["Sr", "2i", 0.0587, 0.0521, 0.1889], ["Sr", "2i", 0.1855, 0.5684, 0.177], ["Sr", "2i", 0.3132, 0.2148, 0.4605], ["Ga", "2i", 0.2511, 0.7496, 0.4434], ["Ga", "2i", 0.3355, 0.5515, 0.7336], ["Ga", "2i", 0.3906, 0.1709, 0.8006], ["Ga", "2i", 0.4388, 0.8055, 0.919], ["O", "2i", 0.0195, 0.8168, 0.3761], ["O", "2i", 0.206, 0.3734, 0.7632], ["O", "2i", 0.2171, 0.7409, 0.6383], ["O", "2i", 0.2425, 0.0155, 0.8984], ["O", "2i", 0.292, 0.2423, 0.2027], ["O", "2i", 0.3016, 0.6359, 0.9123], ["O", "2i", 0.377, 0.5223, 0.371], ["O", "2i", 0.4104, 0.801, 0.1143], ["O", "2i", 0.4368, 0.8973, 0.3849]], "relaxed_in": "r²SCAN", "starting_structure": "a calculated one from the Materials Project"}, "ground_state": {"method": "r²SCAN", "program": "our DFT code", "energy_above_hull_meV_per_atom": 0, "magnetic_order": "none"}, "notes_on_the_results": {"notes": ["Charges from +3 to −1 were calculated, in a supercell of 96 atoms whose images lie 11.8 Å apart. There, at one mean-value k-point, away from Γ, VASP relaxed 113 defect structures with PBEsol, and then, with r²SCAN, the best at each charge that the defect held. A relaxation stops, often at its first step in the second functional, once it is predicted to gain under 4 meV more in the first or 8 meV in the second, and that gain is counted. One that runs out of steps may have up to 50 meV left. The size correction (after Kumagai and Oba) uses a static permittivity of 8.3 to 10.1 by axis. Each of three sites of Ga had its own search through the charges. The numbers here are for the site Ga1, on which the defect costs least in r²SCAN, to within 0.05 eV, at a charge of 0. Of the four sites that Ga has, only three were calculated.", "VASP then relaxed the perfect cell and five of the defect's structures in HSE06, on the same lattice. The perfect cell's atoms moved by up to 0.03 Å, which gained 0.06 eV, and the defect's structures were given the same moves beforehand. The valence-band top is the perfect cell's highest level, moved by r²SCAN's step from its k-point to the true top. The gap of 4.69 eV is HSE06's by our DFT code on r²SCAN's structure, plus the 0.05 eV by which relaxing widened it at the cell's k-point.", "With r²SCAN, VASP also relaxed the states that are stable or nearly so in a larger supercell, of 256 atoms whose images lie 15.7 Å apart, and corrected them likewise. That changed their energies by +0.19 eV at +3, +0.17 eV at +2, +0.19 eV at +1, +0.01 eV at 0 and −0.02 eV at −1. HSE06 wasn't run in that cell, and its energies at those charges are given the same changes. A still larger cell might move a level by up to as much again, either way.", "As the Fermi level rises through the gap, the defect's charge goes from +3 to +2, then +1, then 0, then −1. (+3/+2) lies 0.17 eV above the valence-band top and 4.52 eV below the conduction-band bottom. (+2/+1) lies 1.05 eV above the valence-band top and 3.64 eV below the conduction-band bottom. (+1/0) lies 1.45 eV above the valence-band top and 3.24 eV below the conduction-band bottom. (0/−1) lies 1.98 eV above the valence-band top and 2.71 eV below the conduction-band bottom.", "Counting from the valence-band top, the study from r²SCAN's energies, in HSE06's gap of 4.64 eV on r²SCAN's structure, has (+2/+1) at 1.02 eV; (+1/0) at 1.27 eV; (0/−1) at 2.02 eV.", "At a charge of −1, it has 4 O at 2.29 to 2.40 Å, where Ga had 4 O at 1.80 to 1.89 Å, and lies 0.4 Å off the site. At a charge of 0, with one unpaired electron and 80% of the atoms' spin on one O, it has 5 O at 2.26 to 2.73 Å, where Ga had 4 O at 1.80 to 1.89 Å, and lies 0.5 Å off the site, and 2 O atoms have moved 0.6 to 0.8 Å off their sites. At a charge of +1, it has 6 O at 2.34 to 2.74 Å, where Ga had 4 O at 1.80 to 1.89 Å, and lies 0.6 Å off the site, and one O atom has moved 2.6 Å off its site, and two O have formed a bond of 1.47 Å. At a charge of +2, with one unpaired electron and 92% of the atoms' spin on two O, it has 6 O at 2.30 to 2.61 Å, where Ga had 4 O at 1.80 to 1.89 Å, and lies 0.8 Å off the site, and one O atom has moved 2.6 Å off its site, and two O have formed a bond of 1.32 Å. At a charge of +3, it has 5 O at 2.31 to 2.64 Å, where Ga had 4 O at 1.80 to 1.89 Å (of which 1 O is now 3.08 Å away), and lies 1.4 Å off the site, and 2 O atoms have moved 2.0 to 2.5 Å off their sites, and two O have formed a bond of 1.39 Å.", "The defect's own relaxation in HSE06 gained 0.18 eV at +3, 0.05 eV at +2, 0.05 eV at +1, 0.03 eV at 0 and 0.02 eV at −1.", "At a charge of 0 the defect can capture an electron from the conduction-band bottom, which frees 2.71 eV. The atoms then move, by 5.0 amu^½ Å in mass-weighted distance, and give 1.33 eV to phonons, so the emission peaks at 1.38 eV. Of that relaxation, 0.36 eV is the correction for the cell's size, mostly for the ions' polarisation beyond it. The motion and its forces are only those within the cell. By the forces that set off that motion, the phonons' mean energy is 46 meV, and so the Huang–Rhys factor is 29. That makes the band 0.58 eV wide at half its height in the cold, and 0.69 eV at 300 K. The two states' parabolas cross 0.36 eV up, which is the classical barrier to capture without light. Any error in HSE06's gap passes into these energies. Stiff modes rule the phonons' mean energy, so the Huang–Rhys factor is a lower bound. In our one test, HSE06 put the emission of C in GaN 0.6 eV too low.", "At a charge of +3 and +1 at least one starting structure didn't settle, or rearranged the whole cell, and is left out. That near the valence-band top, and at so high a charge, (+3/+2) may not lie in the gap at all, given the error of the correction for the cell's size.", "The levels on the other sites are only for information, and are from r²SCAN's energies in the first supercell, counted from HSE06's valence-band top. On Ga3 it costs 0.41 eV less in mid-gap, and has (+2/+1) at 0.10 eV; (+1/0) at 1.12 eV; (0/−1) at 1.29 eV. On Ga2 it costs as much in mid-gap, and has (+3/+2) at 0.35 eV; (+2/0) unsettled at 0.92 eV; (0/−1) at 1.92 eV, though that isn't settled. On Ga2 the levels aren't settled, since at a charge of +1 a run didn't finish or didn't settle. So a lower state on another site may have been missed.", "This Sr has no valence electron left to give once the defect's charge is −1, so at +1 and +3 the further holes are on the host's atoms. Only the nearest neighbours are listed, so longer bonds may be left out. An element's sites are numbered in the order in which the structure lists them.", "In the study in r²SCAN, the last hole at a charge of +3 and +2 is bound hardly more deeply, if at all, than one that traps itself in the perfect crystal, which gains 1.07 eV with its self-interaction avoided. So it may belong or pass to the host, and those charges may not be stable. HSE06 often makes so wide a gap too narrow, by a few tenths of an eV or, in the widest, by over 2 eV, so levels may lie further from one edge or both than is given, and one just inside the true gap may be missed."]}, "run_times": {"this_property": ["Our DFT code, r²SCAN single point (32 atoms, 24 k-points): 13 s on 4 vCPUs (Intel Xeon 6975P-C).", "Our DFT code, HSE06 single point with band energies (32 atoms, 12 k-points, bands at 7 k-points): 5.2 min on 16 vCPUs (AMD EPYC).", "Our DFT code, r²SCAN single point with band energies (32 atoms, 60 k-points, bands at 4 k-points): 36 s on 4 vCPUs (AMD EPYC 9R45).", "Our DFT code, r²SCAN DFPT Γ-point phonons, permittivity and Born charges with their ground state (32 atoms, 24 k-points, further k-points of its own for the field's response): 2.4 min on 16 vCPUs (AMD EPYC).", "pydefect, finite-size charge corrections, 123 runs: 2 to 4 s each on 4 vCPUs, summing to 5.0 min.", "Its runs, timed or not, include those on the perfect crystal, and the semilocal search for the defect's structures."]}}